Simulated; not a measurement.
{"formula": "ZnO", "space_group": "P6_3mc", "property": "surface energy and band edges", "of": {"face": "(1 1 -2 0)", "termination": "ZnO, with ZnO at 1.62 Å beneath it as cut"}, "method": {"name": "r²SCAN on a slab, with HSE06 for the band edges that are marked so", "program": "dft", "known_error": "In our tests on ten faces, ionisation energies were on average 0.4 eV off in HSE06 and 0.8 in r²SCAN, and up to 1.1 and 1.7 too low (MgO), and seven faces' affinities 0.3 and 0.4 eV off on average, and up to 0.9 and 1.2; the surface energy is untested."}, "notes": ["The cut breaks 13.7 Zn–O (1.97 Å) bonds per nm², for the two new faces together.", "The slab is bare and stoichiometric. A learned potential (PET-OMat) chose its cut and starting positions, from which r²SCAN relaxed it, with its middle held. A reconstruction may have been missed.", "The remaining notes are on the crystal's structure and ground state.", "The gap of an oxide of Zn, Cd, In or tetravalent Sn in r²SCAN is often half the real one."], "values": {"surface_energy_J_per_m2": 1.17, "ionisation_energy_eV": 6.19, "electron_affinity_eV": 4.95, "ionisation_energy_hse06_eV": 7.02, "electron_affinity_hse06_eV": 4.48, "gap_at_face_eV": 1.24, "tensile_surface_stress_averaged_over_directions_N_per_m": -0.7, "outer_atoms_move_out_from_slab_middle_A": {"Zn": -0.23, "O": 0.0}}, "measured": ["The measured ionisation energy is 7.82 eV, on the (11-20) face (quoted by Mora-Fonz et al., The Journal of Physical Chemistry C, 2015).", "The measured electron affinity is 4.6 eV, on the (10-10) face (quoted by Mora-Fonz et al., The Journal of Physical Chemistry C, 2015).", "The measured electron affinity is 4.38 eV, on the (11-20) face (quoted by Mora-Fonz et al., The Journal of Physical Chemistry C, 2015).", "A measured value depends on the face, and on how clean and flat the surface was.", "Measured on ZnO (P63mc): ionisation energy 7.92 eV.", "Measured on ZnO (P63mc): ionisation energy 7.4 eV."], "structure": {"cell": {"a": 3.236, "c": 5.21}, "sites": [["Zn", "2b", "1/3", "2/3", 0], ["O", "2b", "1/3", "2/3", 0.3798]], "relaxed_in": "r²SCAN", "starting_structure": "a measured one from the Crystallography Open Database", "slab": {"atoms": 44, "thickness_A": 17.8, "surface_cell": {"a": 5.21, "b": 5.6, "gamma": 90.0}}}, "ground_state": {"method": "r²SCAN", "program": "dft", "energy_above_hull_meV_per_atom": 0, "magnetic_order": "none"}, "run_times": {"this_property": ["The learned potential PET-OMat, screening and relaxations of candidate slabs, 3 runs (at most 128 atoms): from 26 s (1 face) to 3.5 min (12 faces) on 16 vCPUs (AMD EPYC), summing to 4.7 min.", "r²SCAN relaxation in a fixed cell, 6 runs (cell with vacuum, 4 steps): from 20 s (28 atoms, 12 k-points) to 2.7 min (60 atoms, 8 k-points) on 16 vCPUs, summing to 6.0 min.", "r²SCAN single point, 10 runs: from 2 s (4 atoms, 240 k-points) to 1.7 min (44 atoms, 16 k-points, cell with vacuum) on 4 vCPUs (AMD EPYC), summing to 5.6 min.", "r²SCAN single point, 2 runs (12 k-points, cell with vacuum): 28 s (40 atoms) and 64 s (60 atoms) on 16 vCPUs.", "r²SCAN single point with band energies, 3 runs (cell with vacuum): from 38 s (32 atoms, 28 k-points, bands at 37 k-points) to 2.5 min (60 atoms, 12 k-points, bands at 22 k-points) on 16 vCPUs (AMD EPYC), summing to 4.2 min.", "r²SCAN single point with band energies, 2 runs (4 atoms, bands at 1 k-point): 3 s (405 k-points) and 3 s (196 k-points) on 4 vCPUs (AMD EPYC).", "HSE06 single point, 4 runs: from 7 s (4 atoms, 405 k-points) to 3.9 min (40 atoms, 6 k-points, cell with vacuum) on 16 vCPUs, summing to 6.1 min.", "Together these used 6.4 vCPU-hours.", "These runs were for 3 cuts of its faces together."]}}